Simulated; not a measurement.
{"formula": "NiAsS", "space_group": "P2_13", "property": "surface energy and work function", "of": {"face": "(1 0 0)", "termination": "AsS, with 2 Ni at 0.66 Å beneath it as cut"}, "method": {"name": "r²SCAN on a slab", "program": "dft", "known_error": "In our r²SCAN tests on four faces of Fe and Ni, work functions were 0.25 to 1.0 eV too low, and Fe's mean surface energy matched measurement; other magnets' are untested."}, "notes": ["The slab was started in the crystal's magnetic order, and no other was tried at the face.", "The surface stress is rough: in our test on one face of a metal, it went from 0.8 to 1.9 N/m with the mesh and the thickness.", "The cut breaks 6.2 Ni–As (2.39 Å) and 6.2 Ni–S (2.35 Å) bonds per nm², for the two new faces together.", "The slab is bare and stoichiometric. A learned potential (PET-OMat) chose its cut and starting positions, from which r²SCAN relaxed it. A reconstruction may have been missed, and no other thickness was tried."], "caution": "The crystal's structure or ground state is in some doubt; see the notes after the results.", "structure": {"cell": {"a": 5.676}, "sites": [["Ni", "4a", 0.2553, 0.2553, 0.2553], ["As", "4a", 0.6311, 0.6311, 0.6311], ["S", "4a", 0.8649, 0.8649, 0.8649]], "relaxed_in": "r²SCAN", "starting_structure": "a measured one from the Crystallography Open Database", "slab": {"atoms": 24, "thickness_A": 11.4, "surface_cell": {"a": 5.68, "b": 5.68, "gamma": 90.0}}}, "values": {"surface_energy_J_per_m2": 0.55, "work_function_eV": 5.03, "tensile_surface_stress_averaged_over_directions_N_per_m": 2.6, "outer_atoms_move_out_from_slab_middle_A": {"S": 0.0, "As": 0.04}}, "ground_state": {"method": "r²SCAN", "program": "dft", "energy_above_hull_meV_per_atom": 0, "magnetic_order": "ferromagnetic", "kind_of_order_is_decided_in_this_method": false}, "notes_on_the_results": {"notes": ["The remaining notes are on the crystal's structure and ground state.", "The magnetic order is undecided, since the lowest states are too close to rank with confidence. DFT often gives a metal weak moments that the real one lacks, so this one's may not be real."]}, "run_times": {"this_property": ["The learned potential PET-OMat, first guess at the structure, which DFT may not use (12 atoms): 7 s on 4 vCPUs (Intel Xeon).", "The learned potential PET-OMat, screening and relaxations of candidate slabs, 3 runs (at most 96 atoms): from 49 s (1 face) to 2.4 min (8 faces) on 16 vCPUs, summing to 4.2 min.", "r²SCAN relaxation in a fixed cell, 4 runs (spin-polarised, cell with vacuum): from 2.7 min (36 atoms, 35 k-points, 5 steps) to 5.8 min (60 atoms, 21 k-points, 6 steps) on 16 vCPUs (AMD EPYC), summing to 15 min.", "r²SCAN single point, 7 runs (spin-polarised): from 93 s (12 atoms, 1,200 k-points) to 5.9 min (36 atoms, 70 k-points, cell with vacuum) on 16 vCPUs (AMD EPYC), summing to 23 min.", "Together these used 11 vCPU-hours.", "These runs were for 4 cuts of its faces together."]}}